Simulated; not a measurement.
{"formula": "MnGeBr4", "space_group": "C2/m", "property": "band gap and magnetic moments under pressure", "method": {"name": "r²SCAN+U+rVV10 (U = 1.7 eV on Mn), from cells of slightly less and more volume with the shape and atoms relaxed, at 0 K", "program": "dft", "known_error": "In our tests of r²SCAN on nine mostly stiff crystals without moments, the gap's dE/d ln V was on average 1.0 eV from the measured one and its dE/dP 7 meV per GPa, though a soft crystal's error per GPa can be many times that, and those tests say nothing of a magnet's slopes."}, "notes": ["Its molecules, chains or layers are only weakly bound to one another, so the modulus, and any slope per GPa, is rough.", "The remaining notes are on the crystal's structure and ground state.", "In our tests on five chlorides and bromides, the gap in r²SCAN with a U was up to 1.5 eV too narrow.", "r²SCAN+U+rVV10 can choose the wrong magnetic order, or give one to a crystal that really has none."], "caution": "Some of these results are doubtful; see the notes after them.", "values": {"gap_slope_with_pressure_meV_per_GPa": -53.8, "gap_slope_with_log_volume_eV": 1.03, "least_direct_gap_slope_with_log_volume_eV": 0.93, "log_moment_slope_with_log_volume": 0.01, "hydrostatic_bulk_modulus_GPa": 19.1}, "structure": {"cell": {"a": 12.746, "b": 3.916, "c": 6.866, "beta": 100.37}, "sites": [["Mn", "2a", 0, 0, 0], ["Ge", "2d", 0, 0.5, 0.5], ["Br", "4i", 0.1256, 0, 0.3621], ["Br", "4i", 0.3783, 0, 0.117]], "relaxed_in": "r²SCAN+U+rVV10 (U = 1.7 eV on Mn)", "starting_structure": "a calculated one from the Alexandria database"}, "ground_state": {"method": "r²SCAN+U+rVV10", "program": "dft", "energy_above_hull_meV_per_atom": 10, "band_gap_eV": 2.93, "magnetic_order": "antiferromagnetic"}, "notes_on_the_results": {"notes": ["With 2% less and more volume (steps of 0.02 in ln V), and the shape and atoms relaxed, in the same magnetic order, the pressure changes by +0.43 and −0.34 GPa, which is a bulk modulus of 19.1 GPa. Each 1% of volume changes a by 0.61%, b by 0.19% and c by 0.18%, and the angles too.", "The r²SCAN+U+rVV10 gap changes by −23 meV when squeezed and by +19 meV when stretched, so dE/d ln V is 1.03 eV and dE/dP is −53.8 meV per GPa.", "The least direct gap changes by −21 meV when squeezed and by +16 meV when stretched, so its dE/d ln V is 0.93 eV and its dE/dP is −49.0 meV per GPa.", "The integral of the spin density's size, which is 0.83 μB per atom, changes by −0.02% when squeezed and by +0.01% when stretched, so d ln m/d ln V is 0.01.", "A slope of under 1 eV in the volume is within the method's error, so even its sign is unsure."]}, "run_times": {"this_property": ["r²SCAN+U+rVV10 relaxation in a fixed cell, 9 runs (12 atoms, 120 k-points, spin-polarised): from 9 s (1 step) to 39 s (3 steps) on 16 vCPUs, summing to 4.0 min.", "r²SCAN+U+rVV10 single point with band energies, 3 runs (12 atoms, 120 k-points, spin-polarised): from 15 s (bands at 55 k-points) to 17 s (bands at 48 k-points) on 16 vCPUs (Intel Xeon), summing to 47 s.", "Together these used 76 vCPU-minutes."]}}